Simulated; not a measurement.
{"formula": "Rb2Te2", "space_group": "Pbam", "property": "phonon spectrum", "method": {"name": "harmonic phonons by finite displacements in r²SCAN+rVV10", "program": "The DFT code for the forces and phonopy 4.13 for the interpolation, with our own scripts for the force constants and sums", "known_error": "In our tests of r²SCAN on insulators without moments, the highest optical frequency at Γ, without any longitudinal shift, was typically 1.3% from the measured one (91 crystals) and the entropy at 298 K 1.2% (62), with nine in ten within about 6 and 4%, but one soft polar mode was 30% too low."}, "notes": ["The force constants are from frozen waves at 8 distinct wavevectors, on a superlattice that is at least 9 Å across.", "The LO–TO splitting is from Born charges and ε∞ found by perturbation theory with r²SCAN.", "On a superlattice under 10 Å across the displacements may be off by 5% or more, since it has few of the long waves on which they rest.", "The sums over the modes are given whether or not the crystal survives to each temperature, and leave out anharmonicity and thermal expansion.", "An instability between the calculated wavevectors could be missed, as could a weak one to a uniform strain.", "The Debye temperature is that of a Debye spectrum with the same mean frequency, and can lie far from the usual one, which rests on the sound waves.", "The dispersion's lines are in the reciprocal axes of the conventional cell, and run from Γ up to the wave that doubles the primitive cell. A point with * is interpolated, which is least sure for the lowest branches, and can make a real mode imaginary. At ζ = 0 the longitudinal modes have their shift for that direction. On a superlattice under 10 Å across, a low mode with * can be off by half or more, as one was in our test of HfVGe.", "Wavevectors q are in the reciprocal axes of the conventional cell.", "The values leave out spin–orbit coupling.", "The remaining notes are on the crystal's structure and ground state.", "Without spin–orbit coupling, a narrow gap in r²SCAN+rVV10 of a compound of Sb, Te, Hg or Tl can be too wide as well as too narrow."], "caution": "The crystal's structure or ground state is in some doubt; see the notes after the results.", "values": {"has_imaginary_modes": false, "highest_frequency_cm-1": 165, "optical_frequencies_at_gamma_cm-1": [26, 44, 49, 54, 56, 63, 64, 69, 72, 73, 76, 80, 85, 86, 86, 91, 93, 95, 96, 161, 165], "frequencies_at_zone_boundary_cm-1": {"q = (0, 1/2, 0)": [21, 21, 24, 24, 37, 37, 58, 58, 62, 62, 74, 74, 75, 75, 78, 78, 90, 90, 93, 93, 97, 97, 162, 162], "q = (1/2, 1/2, 1/2)": [29, 29, 49, 49, 50, 50, 57, 57, 57, 57, 65, 65, 74, 74, 81, 81, 91, 91, 96, 96, 102, 102, 161, 161], "q = (0, 0, 1/2)": [32, 39, 47, 49, 52, 54, 56, 58, 70, 71, 72, 75, 78, 80, 84, 87, 88, 89, 89, 91, 93, 99, 160, 164], "q = (1/2, 0, 1/2)": [32, 32, 44, 44, 51, 51, 54, 54, 60, 60, 67, 67, 77, 77, 81, 81, 91, 91, 92, 92, 104, 104, 161, 161], "q = (1/2, 0, 0)": [35, 35, 40, 40, 51, 51, 57, 57, 67, 67, 70, 70, 73, 73, 78, 78, 83, 83, 89, 89, 98, 98, 162, 162], "q = (1/2, 1/2, 0)": [40, 40, 42, 42, 49, 49, 54, 54, 62, 62, 72, 72, 77, 77, 79, 79, 80, 80, 92, 92, 96, 96, 162, 162], "q = (0, 1/2, 1/2)": [42, 42, 46, 46, 49, 49, 66, 66, 70, 70, 70, 70, 78, 78, 81, 81, 89, 89, 89, 89, 95, 95, 161, 161]}, "dispersion_cm-1": {"(ζ, 0, 0)": {"ζ = 0": [0, 0, 0, 26, 44, 49, 55, 56, 63, 64, 71, 72, 73, 76, 80, 85, 86, 91, 93, 95, 96, 103, 161, 165], "ζ = 1/8*": [11, 11, 17, 30, 45, 51, 54, 54, 63, 65, 71, 71, 76, 76, 79, 84, 84, 92, 92, 94, 95, 103, 161, 164], "ζ = 1/4*": [20, 21, 31, 38, 46, 51, 53, 56, 65, 66, 67, 69, 77, 77, 80, 81, 83, 89, 90, 90, 97, 102, 161, 164], "ζ = 3/8*": [29, 31, 38, 45, 47, 52, 53, 61, 61, 67, 68, 70, 74, 77, 79, 80, 82, 87, 88, 88, 98, 100, 161, 163], "ζ = 1/2": [35, 35, 40, 40, 51, 51, 57, 57, 67, 67, 70, 70, 73, 73, 78, 78, 83, 83, 89, 89, 98, 98, 162, 162]}, "(0, ζ, 0)": {"ζ = 0": [0, 0, 0, 29, 44, 49, 54, 56, 63, 64, 69, 73, 76, 79, 80, 85, 86, 86, 93, 95, 96, 98, 161, 165], "ζ = 1/8*": [6, 6, 10, 28, 41, 52, 53, 57, 63, 63, 70, 73, 76, 79, 79, 84, 86, 88, 93, 95, 96, 98, 161, 164], "ζ = 1/4*": [11, 12, 19, 27, 36, 50, 56, 57, 61, 63, 72, 74, 75, 77, 78, 82, 87, 89, 93, 96, 96, 98, 161, 164], "ζ = 3/8*": [16, 18, 24, 29, 30, 44, 58, 59, 59, 63, 73, 75, 75, 76, 78, 80, 89, 91, 92, 95, 97, 97, 162, 163], "ζ = 1/2": [21, 21, 24, 24, 37, 37, 58, 58, 62, 62, 74, 74, 75, 75, 78, 78, 90, 90, 93, 93, 97, 97, 162, 162]}, "(0, 0, ζ)": {"ζ = 0": [0, 0, 0, 26, 44, 49, 54, 56, 63, 64, 69, 72, 73, 76, 80, 85, 86, 86, 91, 95, 96, 118, 161, 165], "ζ = 1/8*": [14, 14, 24, 28, 45, 46, 57, 58, 64, 66, 71, 71, 73, 78, 79, 82, 87, 88, 90, 94, 95, 116, 161, 165], "ζ = 1/4*": [26, 27, 34, 40, 44, 50, 57, 62, 67, 68, 71, 74, 76, 77, 78, 83, 86, 89, 91, 93, 93, 112, 160, 164], "ζ = 3/8*": [32, 36, 41, 42, 53, 55, 55, 61, 69, 72, 72, 73, 77, 78, 81, 84, 88, 89, 90, 91, 93, 105, 160, 164], "ζ = 1/2": [32, 39, 47, 49, 52, 54, 56, 58, 70, 71, 72, 75, 78, 80, 84, 87, 88, 89, 89, 91, 93, 99, 160, 164]}}, "density_of_states": {"bin_width_cm-1": 10, "percent_of_modes": [0, 1, 3, 8, 8, 13, 12, 17, 14, 14, 2, 0, 0, 0, 0, 0, 8]}, "mean_frequency_cm-1": 76, "mean_frequency_by_element_cm-1": {"Rb": 72, "Te": 79}, "debye_temperature_of_the_mean_frequency_K": 145, "widest_gap_cm-1": 42, "branch_groups": [{"branches": 22, "range_cm-1": [0, 118], "kinetic_energy_percent": {"Rb": 54, "Te": 46}}, {"branches": 2, "range_cm-1": [160, 165], "kinetic_energy_percent": {"Te": 99}}], "zero_point_energy_meV_per_atom": 14.1, "vibrational_free_energy_meV_per_atom": {"50 K": 12, "100 K": 1, "200 K": -36, "298 K": -84, "600 K": -279, "1000 K": -597}, "vibrational_entropy_J_per_K_mol_atoms": {"50 K": 12.6, "100 K": 26.5, "200 K": 42.8, "298 K": 52.6, "600 K": 69.9, "1000 K": 82.6}, "isochoric_heat_capacity_J_per_K_mol_atoms": {"50 K": 17.1, "100 K": 22.3, "200 K": 24.2, "298 K": 24.6, "600 K": 24.9, "1000 K": 24.9}, "isochoric_specific_heat_at_298_K_J_per_g_K": 0.231, "mean_on_site_force_constant_N_per_m": {"Rb": 28, "Te": 60}, "rms_displacement_along_one_axis_at_298_K_Å": {"Rb": 0.158, "Te": 0.147}, "rms_displacement_along_one_axis_at_0_K_Å": {"Rb": 0.055, "Te": 0.047}, "rms_displacement_by_axis_at_298_K_Å": {"Rb": {"a": 0.158, "b": 0.154, "c": 0.163}, "Te": {"a": 0.159, "b": 0.147, "c": 0.134}}}, "structure": {"cell": {"a": 5.774, "b": 11.036, "c": 4.845}, "sites": [["Rb", "4g", 0.1679, 0.1344, 0], ["Te", "4h", 0.1432, 0.3959, 0.5]], "relaxed_in": "r²SCAN+rVV10", "starting_structure": "a calculated one from the Materials Project"}, "ground_state": {"method": "r²SCAN+rVV10", "program": "dft", "energy_above_hull_meV_per_atom": 0, "magnetic_order": "none"}, "notes_on_the_results": {"notes": ["The optical frequencies at Γ are without the shift of the longitudinal modes, which takes none above the highest.", "The zone's boundary is listed only where a wave doubles the cell. The softest mode there has 66% of its kinetic energy on Te and 34% on Rb, and moves the atoms mostly along a. Te moves furthest.", "The remaining notes are on the crystal's structure and ground state.", "Only estimates put some other structures of this formula higher, so one may still be lower. They rest on stored DFT results in the DFT code's r²SCAN, shifted by a fit to the scale of the DFT code's r²SCAN+rVV10. Only the shift depends on structures that a learned potential relaxed."]}, "run_times": {"this_property": ["r²SCAN+rVV10 single point (8 atoms, 96 k-points): 18 s on 4 vCPUs (AMD EPYC).", "r²SCAN+rVV10 single point, 32 runs: from 8 s (8 atoms, 96 k-points) to 26 s (16 atoms, 48 k-points) on 16 vCPUs (AMD EPYC), summing to 7.7 min.", "r²SCAN DFPT permittivity and Born charges with their ground state (8 atoms, 80 k-points, further k-points of its own for the field's response): 47 s on 16 vCPUs (AMD EPYC).", "phonopy, phonon spectrum and thermal properties from given force constants (8 atoms): 2 s on 4 vCPUs (AMD EPYC).", "phonopy, phonon density of states from given force constants (8 atoms): 2 s on 4 vCPUs (AMD EPYC).", "phonopy, phonon dispersion from given force constants (8 atoms): 2 s on 4 vCPUs (AMD EPYC).", "Together these used 2.3 vCPU-hours."]}}